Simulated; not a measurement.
{"formula": "Hf3ZrO8", "space_group": "P1", "property": "point defect", "of": {"defect": "Nd on Zr's site"}, "method": {"name": "HSE06 supercell at one k-point, with the atoms held where r²SCAN left them after a search in PBEsol, and corrected for its size, with the 4f electrons of Nd held in the core, as many as Nd³⁺ has", "program": "VASP 6.6.1, with our DFT code for the band gap and the permittivities, and pydefect 0.10.1 for the correction", "known_error": "This sort of defect wasn't checked systematically, but donors' levels deeper than 0.1 eV were 0.3 eV from measured ones on average, and anion vacancies' 0.5 eV; any level at which the 4f shell of Nd gains or loses an electron is missing, and so is any charge that needs one; it binds localised holes less deeply than our study in r²SCAN, by up to 2 eV in the widest gaps."}, "notes": ["Charges from +1 to −1 were calculated, in a supercell of 96 atoms whose images lie 10.5 Å apart. There, at one mean-value k-point, away from Γ, VASP relaxed eight defect structures with PBEsol, and then, with r²SCAN, the best at each charge that the defect held. A relaxation stops, often at its first step in the second functional, once it is predicted to gain under 4 meV more in the first or 8 meV in the second, and that gain is counted. One that runs out of steps may have up to 50 meV left. The size correction (after Kumagai and Oba) uses a static permittivity of 20 to 25 by axis.", "The 4f electrons of Nd are held in the core, so any band edge, level or trapping that they would bring is left out.", "This Nd has no valence electron left to give once the defect's charge is −1, so at +1 the further holes are on the host's atoms, some of which may have formed a new bond. Only the nearest neighbours are listed, so longer bonds may be left out.", "The remaining notes are on the crystal's structure and ground state.", "The gap in r²SCAN is typically 20 to 30% too narrow, by our tests."], "caution": "Some of these results are doubtful; see the notes after them.", "values": {"host_band_gap_eV": 5.78, "stable_charges": [1, -1], "further_charges_may_be_stable": true, "transition_levels": [{"charges": "+1/-1", "above_valence_band_eV": 0.63, "below_conduction_band_eV": 5.15}]}, "structure": {"cell": {"a": 5.041, "b": 5.069, "c": 5.256, "alpha": 90.09, "beta": 90.01, "gamma": 90.15}, "sites": [["Hf", "1a", 0, 0, 0], ["Hf", "1a", 0, 0.5007, 0.4353], ["Hf", "1a", 0.5346, 0.5004, 0.9356], ["Zr", "1a", 0.5329, 0.0008, 0.4989], ["O", "1a", 0.1954, 0.1417, 0.3358], ["O", "1a", 0.2008, 0.6429, 0.1035], ["O", "1a", 0.3369, 0.1406, 0.8374], ["O", "1a", 0.3373, 0.6371, 0.6027], ["O", "1a", 0.7301, 0.2514, 0.1981], ["O", "1a", 0.7312, 0.7498, 0.2353], ["O", "1a", 0.8069, 0.2504, 0.7001], ["O", "1a", 0.8076, 0.7491, 0.7367]], "relaxed_in": "r²SCAN", "starting_structure": "an ordered model of a disordered alloy, made by putting other elements into a structure from the Materials Project or the Crystallography Open Database and relaxing it with the learned potential PET-OMat"}, "ground_state": {"method": "r²SCAN", "program": "our DFT code", "energy_above_hull_meV_per_atom": 20, "magnetic_order": "none"}, "repeats": [{"of": "the study of a defect in HSE06", "report": ["Our DFT code repeated one HSE06 run for each charge that counts, on the structure that was picked from VASP's runs, with other PAW files. Counting from the valence-band top, it has (+1/0) at 0.58 eV; (0/−1) at 0.61 eV, where VASP has (+1/−1) at 0.63 eV. VASP's values are in brackets. The gap, the step from the supercell's k-point to the true valence-band top and the permittivity weren't repeated. Our DFT code's orbitals weren't examined, so VASP's runs decide which states count. The f projector that our DFT code uses for Nd was set by agreement with VASP, so this repeat isn't wholly independent."], "run_times": {"this_calculation": ["Our DFT code, HSE06 single point, 3 runs (96 atoms, 1 k-point): from 6.2 min (charged cell) to 23 min (spin-polarised) on 16 vCPUs (AMD EPYC), summing to 36 min.", "Our DFT code, HSE06 single point (96 atoms, 1 k-point): 1.7 min on 16 vCPUs (AMD EPYC).", "pydefect, finite-size charge corrections, 2 runs: 2 to 3 s each on 4 vCPUs (AMD EPYC).", "Our DFT code, r²SCAN single point with band energies (12 atoms, 128 k-points, bands at 26 k-points): 20 s on 4 vCPUs (AMD EPYC).", "Together these used 10 vCPU-hours."]}}], "notes_on_the_results": {"notes": ["VASP then ran HSE06 on three of the defect's structures and on the perfect cell, with the atoms held. Those are the states that were stable in r²SCAN or might become so, and the hybrid hasn't tested any other charge. The valence-band top is the perfect cell's highest level, moved by r²SCAN's step from its k-point to the true top, and the gap of 5.8 eV is HSE06's by our DFT code. These values leave out spin–orbit coupling, which narrows the ground state's gap by 0.03 eV.", "As the Fermi level rises through the gap, the defect's charge goes from +1 to −1. (+1/−1) lies 0.63 eV above the valence-band top and 5.15 eV below the conduction-band bottom. It takes more than one electron at once, but there the charge 0 lies 0.02 eV higher, so near that a negative U isn't shown.", "Counting from the valence-band top, the study from r²SCAN's energies, in the same gap, has (+1/0) unsettled at 0.10 eV; (0/−1) at 0.87 eV. That study's energy at a charge of 0 isn't plain r²SCAN's, whose self-interaction tends to spread a carrier. The trapped hole's energy is taken from its orbital, as calculated in the same structure without that carrier.", "At a charge of −1, it has 7 O at 2.21 to 2.42 Å, where Zr had 7 O at 2.04 to 2.26 Å. At a charge of +1, it has 7 O at 2.18 to 2.43 Å, where Zr had 7 O at 2.04 to 2.26 Å, and lies 0.3 Å off the site, and one O atom has moved 1.0 Å off its site.", "At a charge of +1, HSE06 leaves a force of 1.2 eV/Å, net of any in the perfect cell, on an atom, so that state might gain up to some tenths of an eV by relaxing. With self-interaction taken out, the study in r²SCAN traps a hole 0.87 eV from the valence-band top, at a charge of 0. Methods can differ by half an eV or more on such a carrier, even on one structure.", "HSE06 often makes so wide a gap too narrow, by a few tenths of an eV or, in the widest, by over 2 eV, so levels may lie further from one edge or both than is given, and one just inside the true gap may be missed."]}, "run_times": {"this_property": ["Our DFT code, r²SCAN single point (12 atoms, 90 k-points): 11 s on 4 vCPUs (AMD EPYC).", "Our DFT code, HSE06 single point with band energies (12 atoms, 36 k-points, bands at 2 k-points): 37 s on 16 vCPUs (AMD EPYC).", "Our DFT code, r²SCAN single point with band energies (12 atoms, 128 k-points, bands at 4 k-points): 13 s on 4 vCPUs (AMD EPYC).", "Our DFT code, r²SCAN DFPT Γ-point phonons, permittivity and Born charges with their ground state (12 atoms, 90 k-points, 90-point k-mesh for the density and further k-points of its own for the field's response): 76 s on 16 vCPUs (Intel Xeon).", "pydefect, finite-size charge corrections, 18 runs: 2 to 4 s each on 4 vCPUs (AMD EPYC), summing to 55 s.", "Its runs, timed or not, include those on the perfect crystal, and the semilocal search for the defect's structures."]}}